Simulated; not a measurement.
{"formula": "Au6ZnSb", "space_group": "P4/mmm", "property": "Mössbauer parameters", "of": {"nucleus": "197Au"}, "method": {"name": "r²SCAN", "program": "dft", "known_error": "Those of linear gold(I) were 11 to 38% too small, and those of square-planar gold(III) up to 1.9 mm/s off, most of all where the measured one is near zero."}, "notes": ["Spin–orbit coupling is left out, which can move the gradients at and beside Au and Sb. In our tests it moved some heavy elements' by next to nothing, and Bi's in Bi₂Se₃ by over half."], "caution": "Some of these results are doubtful; see the notes after them.", "values": {"sites": {"Au1": {"isomer_shift_mm_per_s": null, "quadrupole_splitting_mm_per_s": -1.36, "Vzz_1e21_V_per_m2": -12.8, "asymmetry": 0, "Vzz_axis": "along c"}, "Au2": {"isomer_shift_mm_per_s": null, "quadrupole_splitting_mm_per_s": -0.06}, "Au3": {"isomer_shift_mm_per_s": null, "quadrupole_splitting_mm_per_s": -0.97, "Vzz_1e21_V_per_m2": -8.96, "asymmetry": 0.33, "Vzz_axis": "at right angles to c"}}}, "structure": {"cell": {"a": 4.078, "c": 8.74}, "sites": [["Au", "1a", 0, 0, 0], ["Au", "1b", 0, 0, 0.5], ["Au", "4i", 0, 0.5, 0.2288], ["Zn", "1c", 0.5, 0.5, 0], ["Sb", "1d", 0.5, 0.5, 0.5]], "relaxed_in": "r²SCAN", "starting_structure": "a calculated one from the Alexandria database"}, "ground_state": {"method": "r²SCAN", "program": "dft", "energy_above_hull_meV_per_atom": 96, "magnetic_order": "none"}, "notes_on_the_results": {"notes": ["The parameters are for atoms at rest. Velocities are for the γ ray of 77.3 keV. The splitting has the sign of eQVzz, for the ground level's tabulated quadrupole moment Q of +547 mb (Stone, IAEA, INDC(NDS)-0833, 2021). A site's number counts its element's sites in the structure's order.", "At Au1 the isomer shift comes out as −0.10 mm/s.", "At Au2 the isomer shift comes out as +0.39 mm/s.", "At Au2, a coarser mesh of k-points changes the quadrupole splitting by 0.05 mm/s.", "So its gradient, in 10²¹ V/m², isn't given as a value: Vzz = −0.58 along c and η = 0.", "At Au3 the isomer shift comes out as −0.02 mm/s.", "By Löwdin's projections in the DFT code, Au1's d orbitals hold 9.78 electrons, and dxy + dx²−y² − (dxz + dyz)/2 − dz² is +0.01, with z along the axis of Vzz; Au2's d orbitals hold 9.72 electrons, and dxy + dx²−y² − (dxz + dyz)/2 − dz² is −0.07, with z along the axis of Vzz; Au3's d orbitals hold 9.77 electrons, and dxy + dx²−y² − (dxz + dyz)/2 − dz² is 0.00, with z along the axis of Vzz. These counts move charge from anions to cations, so they compare only between sites with like neighbours, and to about 0.03 electron. A positive imbalance makes Vzz more positive, but uneven p orbitals, which aren't counted, often outweigh it.", "The isomer shift is against a source in Pt, from the density at the nucleus by a straight line that is fitted to the measured shifts of 12 sites. It misses those by nearly a fifth of their range, so the shift isn't given as a value."]}, "run_times": {"this_property": ["r²SCAN single point with electric field gradients (8 atoms, 2,700 k-points): 44 s on 4 vCPUs (Intel Xeon).", "r²SCAN single point with electric field gradients on a coarser k-mesh as a check (8 atoms, 1,210 k-points): 26 s on 4 vCPUs (Intel Xeon).", "r²SCAN single point (8 atoms, 576 k-points): 38 s on 4 vCPUs (Intel Xeon).", "Together these used 7.2 vCPU-minutes."]}}